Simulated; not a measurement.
{"formula": "Mg5Si2O8F2", "space_group": "P2_1/c", "property": "relaxed structure and formation energy", "method": {"name": "r²SCAN", "program": "dft", "known_error": "On oxides and halides in our tests, it missed measured formation enthalpies by 0.07 eV per atom and volumes by 1% on average. Its competing phases and elements may have used any of our builds. Put on one zero, their energies agreed within 0.13 meV per atom in nine of ten, but about one magnetic run in fifty ended in another state."}, "notes": ["A learned potential took the relaxation's first steps, and DFT finished it. No distortion of lower symmetry was looked for, except any that an order of spins or orbitals brings, so the crystal may be unstable against one.", "The hull is built from a list of measured and predicted phases of these elements, in the same method. Most of those were relaxed by a learned potential and then loosely by DFT, which in a few left the potential's cell as it was.", "A label such as Mg1 counts that element's sites, in the structure's order.", "Our list of phases has no other structure of this formula, so none was compared.", "The gap in r²SCAN is typically 20 to 30% too narrow, by our tests."], "structure": {"cell": {"a": 7.784, "b": 4.726, "c": 10.232, "beta": 109.22}, "sites": [["Mg", "2a", 0, 0, 0], ["Mg", "4e", 0.1983, 0.0077, 0.3282], ["Mg", "4e", 0.4202, 0.0077, 0.1128], ["Si", "4e", 0.2041, 0.5768, 0.1443], ["O", "4e", 0.026, 0.725, 0.1678], ["O", "4e", 0.2066, 0.2353, 0.1453], ["O", "4e", 0.2079, 0.7218, 0.9991], ["O", "4e", 0.3762, 0.731, 0.2604], ["F", "4e", 0.3944, 0.2235, 0.9399]], "relaxed_in": "r²SCAN", "before_relaxation": {"source": "a measured one from the Crystallography Open Database", "space_group": "P2_1/c", "cell": {"a": 7.774, "b": 4.658, "c": 10.254, "beta": 109.52}, "sites": [["Mg", "2a", 0, 0, 0], ["Mg", "4e", 0.1985, 0.0067, 0.327], ["Mg", "4e", 0.4202, 0.0075, 0.1133], ["Si", "4e", 0.2041, 0.5764, 0.1445], ["O", "4e", 0.0277, 0.7234, 0.1664], ["O", "4e", 0.207, 0.2406, 0.1453], ["O", "4e", 0.2079, 0.7308, 0.996], ["O", "4e", 0.3708, 0.7234, 0.2555], ["F", "4e", 0.3974, 0.2277, 0.9418]]}}, "values": {"formation_energy_eV_per_atom": -3.224, "energy_above_hull_meV_per_atom": 0, "cohesive_energy_eV_per_atom": 5.72, "band_gap_eV": 5.97, "gap_is_direct": true, "least_direct_gap_eV": 5.97, "density_g_per_cm3": 3.21, "volume_Å3_per_atom": 10.45, "magnetic_order": "none", "dimensions_of_bonding": 3, "is_polar": false, "nearest_neighbours_Å": {"Si–O": 1.61, "Mg–F": 1.99, "Mg–O": 1.99}, "neighbours": {"Mg1": "6 O (2 at 2.09 and 4 at 2.11 Å) [MgO₆ octahedron, angles 75 to 105°]", "Mg2": "1 F at 2.03 Å and 5 O (2 at 2.04, 2 at 2.18 and 1 at 2.20 Å) [MgFO₅ octahedron, angles 72 to 99°]", "Mg3": "4 O at 1.99 to 2.16 Å and 2 F at 1.99 and 2.02 Å [MgO₄F₂ octahedron, angles 74 to 99°]", "Si": "4 O (1 at 1.61, 2 at 1.64 and 1 at 1.65 Å) [SiO₄ tetrahedron, angles 102 to 116°]", "O1, O2, O3 and O4": "1 Si at 1.61 to 1.65 Å and 3 Mg at 1.99 to 2.20 Å", "F": "3 Mg (1 at 1.99, 1 at 2.02 and 1 at 2.03 Å)"}, "shortest_distances_of_other_pairs_Å": {"Mg–Si": 2.68, "Mg–Mg": 2.96, "Si–Si": 3.63}, "lowest_mixture_of_other_formulas": [{"formula": "Mg3SiO4F2", "space_group": "Pnma", "share_of_atoms": 0.588, "formation_energy_eV_per_atom": -3.321, "structure_is_from": "the Materials Project"}, {"formula": "Mg2SiO4", "space_group": "Pnma", "share_of_atoms": 0.412, "formation_energy_eV_per_atom": -3.079, "structure_is_from": "the Materials Project"}], "energy_above_that_mixture_meV_per_atom": -3}, "measured": ["Measured at an unlisted temperature: a = 7.774 Å, b = 4.658 Å, c = 10.254 Å and β = 109.52° (Zhen et al., New Journal of Chemistry, 2015; COD 7055094). The relaxed volume is 1.6% larger. In the measured cell, the relaxed fractional coordinates put every atom within 0.07 Å of its measured place.", "Measured: density 3.2 g/cm³ (chondrodite).", "Measured: density 3.16 g/cm³ (chondrodite, synthetic, measured specific gravity).", "Measured: volume 10.29 Å³/atom (296 K, diffraction)."], "notes_on_the_results": {"notes": ["Through its 6 O, Mg1 shares edges with 4 Mg and 2 Si, and corners with 4 Mg (Mg–O–Mg 118 to 122°) and 2 Si. Through its 5 O and 1 F, Mg2 shares edges with 2 Mg and 1 Si, and corners with 8 Mg (Mg–O/F–Mg 118 to 131°) and 3 Si. Through its 4 O and 2 F, Mg3 shares edges with 3 Mg and 1 Si, and corners with 6 Mg (Mg–O/F–Mg 121 to 131°) and 2 Si. Through its 4 O, Si shares edges with 3 Mg, and corners with 6 Mg.", "The formation energy is relative to hcp Mg, diamond Si, O₂ molecules and F₂ molecules.", "The relaxed crystal is itself among the listed phases, one from the Materials Project, and the Materials Project or the COD lists a sample in its space group.", "No moments survive from a start with parallel spins.", "The band gap is direct, at Γ."]}, "run_times": {"relaxation_and_ground_state": ["The learned potential PET-MAD, first guess at the structure, which DFT may not use (34 atoms): 15 s on 4 vCPUs (AMD EPYC).", "r²SCAN single point, 2 runs (34 atoms): 53 s (32 k-points, spin-polarised) and 83 s (120 k-points) on 4 vCPUs.", "r²SCAN relaxation (34 atoms, 32 k-points, 5 steps): 75 s on 4 vCPUs (AMD EPYC 7R43).", "r²SCAN single point with band energies (34 atoms, 32 k-points, bands at 70 k-points): 3 s on one H100 GPU.", "r²SCAN single point with band energies (34 atoms, 32 k-points, bands at 5 k-points): 21 s on 4 vCPUs (Intel Xeon Platinum 8488C).", "Together these used 16 vCPU-minutes and 3 s of an H100."]}}